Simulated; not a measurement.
{"title": "GeF₂ leaving (*Si)GeF₃, on Si₀.₅Ge₀.₅(100)-(2×1), with one F on each dimer atom (after 2 F₂), at site 5", "sort": "elimination of a divalent product", "process": "chemical etching, by neutral molecules or atoms in a vacuum, with no ions, light or solvent", "equation": "(*Si)GeF₃ → *SiF + GeF₂(g)", "notation": "A star marks an atom that is bound to the rest of the solid, a dot a dangling bond, and (g) one molecule or atom in the gas.", "surface": "Si₀.₅Ge₀.₅(100)-(2×1), with one F on each dimer atom. It was made from the H-ended face, with F in place of each H. The surface had already been through (*Ge)(*Si)(*SiF)GeF + F₂(g) → (*Ge)(*Si)GeF₂ + *SiF₂. Then came (*Ge)(*Si)GeF₂ + F₂(g) → (*Si)GeF₃ + *GeF. Each earlier step gave the lowest such product that a search found, whatever its barrier.", "series": [{"series": "A surface atom hands back one end group and leaves with two (the atom's end groups: F₃; the atom's bonds to the solid: 1; the earlier steps: 2 × F₂; the group that moves: F)", "what_changes": "the surface and its site", "here": "Si₀.₅Ge₀.₅(100)-(2×1), with one F on each dimer atom; site 5; (*Si)GeF₃"}, {"series": "A surface atom hands back one end group and leaves with two (the surface: Si₀.₅Ge₀.₅(100)-(2×1), with one X on each dimer atom; the site: atom 54, (*Si)GeX₃; the atom's end groups: X₃; the atom's bonds to the solid: 1; the earlier steps: 2 × X₂; the group that moves: X)", "what_changes": "the halogen X", "here": "F"}], "method": {"slab": "The slab was cut from the bulk crystal, with 7 atomic layers and an H-capped back. The lowest 2 layers and their H are held. For this record DFT relaxed all but the 32 held atoms of the slab's 84 (Ge₂₈Si₂₈H₁₆F₁₂), in a periodic cell of 11.07 by 11.07 Å at 90° (1.22 nm²) that is 25 Å high. The cell's sides and the held atoms' places were set beforehand, with our DFT code, another plane-wave PAW code.", "dft": "Plane-wave PAW DFT in VASP 6.6.1, with a cutoff of 500 eV, a 2×2 mesh of k-points shifted from Γ by 0.5 and 0.5 of a step, Gaussian smearing of 0.01 eV and a dipole correction. Each gas is one molecule in a box, at the same cutoff. The PAW datasets are VASP's F_GW_new, Ge_GW, Ge_d, H_GW and Si, whose projectors are applied in real space on slabs. Of an element's two, the one with the d shell as valence is for its atoms in the bonds that the search named, those that leave, those bound to N, O or F before the step, and a gas's. Structures were converged on r²SCAN+rVV10's own forces, to 0.03 eV/Å unless a doubt says otherwise, by our optimiser, in which a learned potential only chooses the next point. Each energy is then a single point from a fresh start, with its total moment held at a whole number. Where a closed shell on a slab had orbitals that polarise easily, or a narrow gap, a start with opposed moments was tried too, and a triplet if that won, if the gap was narrow or, in r²SCAN+rVV10, if one atom had filled and empty levels close together. A molecule with a small gap was tried at other total moments. Other methods began from r²SCAN+rVV10's moments, and on a slab kept an open shell's total. The lowest state is given, and that search can miss a lower one. The values in HSE06-D3(BJ), rev-vdW-DF2 and RPBE are such single points on r²SCAN+rVV10's structures, and not those methods' own minima or saddles. RPBE has no dispersion term, so can put a state that dispersion binds, as it does a large adsorbed molecule, far too high. Short launches in RPBE start each run, seed its spins, and print the charges of r²SCAN+rVV10's orbitals, which they then hold still. Their energies and forces, of which VASP can warn, aren't used. HSE06's exact exchange is on VASP's coarser grid (PRECFOCK = Fast), which by an estimate puts about 1% of such cases off by 0.02 to 0.05 eV, or over 10% of a small value.", "search": "Paths were searched with the potential PET-MAD (PET-MAD-S 1.6, learned from r²SCAN without spin), with D3(BJ) added. From 3 choices of reacting atoms it relaxed 291 poses with the bonds half made, tried to climb from 12 of them to saddles, and drove the bonds from 30 other starts, and found 6 paths, repeats included. 4 of the lowest paths were then tried in DFT. A path, or another reaction altogether, may exist. Beside those counts, a second search from 25 new starts, with another learned potential, offered DFT two further paths. The lowest product was also sought by a second search, from new starts.", "zero_point_terms": "They are harmonic, from the vibrations of 9 atoms at and around the reacting bonds, with all the others held. DFT's are from central differences of 0.03 Å, which soften the turning of an X–H, so that a free H₂'s or HF's reads up to about 200i cm⁻¹. "}, "known_errors": ["Against seven measured activation energies of eliminations from silanes, halodisilanes and germanes in the gas, r²SCAN+rVV10 with zero-point terms was off by 0.18 eV on average (8%), and missed our mark on the changes between like reactions (0.28 eV off, or about 100% of their mean size). On those molecules ωB97M-V (7%) and CCSD(T) (5%) met our marks. Taking SiF₂, SiCl₂, GeCl₂ or GeBr₂ out of a whole dimer on a perfect (100) terrace needed about twice the energy that their measured desorption temperatures imply (2.1 eV or 93% more, for an assumed prefactor of 10¹⁴ per second), which missed our mark, so a real face probably loses them by another route. These checks, and any counts of repeated searches, are from calculations in our DFT code, another code. The quickest 26 of 28 steps that were searched afresh in both codes had the same sort of outcome, though in one a search found only a part of the path. Their r²SCAN+rVV10 barriers and other energies differed by a mean 0.018 eV (under 2%), and by at most 0.05 eV but for two reaction energies (0.13 and 0.28 eV), whose searches probably found different products. The other 2 weren't compared.", "In a random 44 steps with a whole barrier, a harder search from another seed moved that by a mean 0.04 eV (3%), and lowered no highest saddle by over 0.05 eV, but in two it found only a barrier 0.3 or 0.5 eV (5 or 48%) higher. Of eight with a partial or stray path, it lowered one by 1.05 eV (75% of those barriers' mean). Of 11 with no barrier, it gave a saddle in one. ", "Energies are electronic ones, extrapolated to no smearing, with no zero-point, thermal or entropy terms and no spin–orbit coupling. They hold for this slab and coverage, and the slab's size wasn't varied for this case.", "A surface that earlier steps prepared may not be in its lowest form. ", "The earlier steps leave the group in a pit, where its neighbours' new atoms can press on it, and its leaving relieves that strain. "], "doubts": ["The alloy is one random arrangement, with each layer half Ge and every dimer Si–Ge, whereas Ge gathers at a real face."], "reacting_bonds": {"mechanism_searched": "The reacting Ge atom hands F to the Si atom below it, and leaves.", "where_the_product's_search_began": "directly", "bonds_to_form": ["Si43–F78"], "bonds_to_break": ["Ge54–F78", "Ge54–Si43"]}, "outcome": "No path for this step was found, so the barrier is unknown. The search ended thus: “The search hadn't ended after 480 DFT calculations.” The product is the lowest that a separate search with the potential found, relaxed by DFT.", "values": [{"quantity": "barrier", "definition": "No path was found.", "eV": null}, {"quantity": "reaction energy", "definition": "The energy of the products apart less that of the surface before the step. It's negative where the step releases energy. The surface after is the lowest of 2 relaxed forms.", "eV": {"r²SCAN+rVV10": 0.74, "HSE06-D3(BJ)": 0.62, "rev-vdW-DF2": 0.25, "RPBE": -0.67}, "agreement": "The slab's 3 methods with dispersion agree on the sign, and span 0.49 eV, or 66% of r²SCAN+rVV10's value. RPBE, without dispersion, has the opposite sign to r²SCAN+rVV10.", "zero_point_term_to_add_eV": {"r²SCAN+rVV10": -0.05}}], "states": {"about": "All of these are r²SCAN+rVV10's, unless a key names another method. An atom's number is its place in the cell, and a bonded neighbour is any atom within about 1.3 times the sum of the covalent radii, which at a saddle can be a mere contact. Energies count from the surface before the step, with any arriving gas far away. A slab's gap and edges are those of the whole thin slab at its k-points, surface states and underside included, so they aren't the material's own. Those points omit Γ, so they can overstate even the slab's gap, and serve only to compare states. Where a molecule has no bound empty level, its LUMO is a state of its box. The dipole is the whole cell's, and is positive where its positive end is on top. Bader's charges are left out where their basins were doubtful, and on a slab with covalent bonds between like atoms, where their signs can mislead. Hirshfeld's are on another scale, and are usually several times smaller. ", "in_order": [{"state": "the surface before the step", "is": "a minimum", "energy_eV": 0.0, "lengths_Å": {"Si43–F78": 3.68, "Ge54–F78": 1.7, "Ge54–Si43": 2.37}, "bonded_neighbours_Å": {"Si43": "Si51 2.34, Si34 2.36, Si35 2.37, Ge54 2.37", "Ge54": "F78 1.70, F81 1.76, F83 1.76, F84 2.27, Si43 2.37", "F78": "Ge54 1.70"}, "hirshfeld_charges_e": {"Si43": 0.01, "Ge54": 0.49, "F78": -0.2}, "gap_eV": {"r²SCAN+rVV10": 1.66, "HSE06-D3(BJ)": 2.08}, "band_edges_from_the_vacuum_eV": {"r²SCAN+rVV10": {"highest_filled": -7.29, "lowest_empty": -5.63}, "HSE06-D3(BJ)": {"highest_filled": -7.63, "lowest_empty": -5.55}}, "dipole_e_Å": -1.53}, {"state": "the surface after the step", "is": "a minimum", "lengths_Å": {"Si43–F78": 1.61}, "bonded_neighbours_Å": {"Si43": "F78 1.61, Si51 2.34, Si35 2.34, Si34 2.38", "F78": "Si43 1.61"}, "hirshfeld_charges_e": {"Si43": 0.17, "F78": -0.17}, "gap_eV": {"r²SCAN+rVV10": 1.58, "HSE06-D3(BJ)": 2.01}, "band_edges_from_the_vacuum_eV": {"r²SCAN+rVV10": {"highest_filled": -7.05, "lowest_empty": -5.48}, "HSE06-D3(BJ)": {"highest_filled": -7.38, "lowest_empty": -5.37}}, "dipole_e_Å": -1.36}, {"state": "the leaving gas", "is": "a molecule of GeF₂", "bonded_neighbours_Å": {"Ge54": "F81 1.75, F83 1.75"}, "hirshfeld_charges_e": {"Ge54": 0.52}, "homo_lumo_gap_eV": {"r²SCAN+rVV10": 4.81, "HSE06-D3(BJ)": 5.7}}]}, "structures": {"about": "Positions in Å of the reacting groups and the atoms that hold them, with the vacuum along +z. The minima and saddles are r²SCAN+rVV10's. The slab is periodic in its plane, so two bonded atoms may be printed a cell apart.", "the surface before the step": "Si34 5.62 8.33 12.59; Si35 2.70 10.98 12.46; Si43 4.26 9.82 13.82; Si51 5.08 11.59 15.13; Ge54 3.86 8.41 15.68; F78 3.09 8.79 17.16; F81 3.60 6.69 15.43; F83 5.55 8.25 16.13; F84 1.77 8.32 14.80", "the surface after the step": "Si34 5.50 8.31 12.63; Si35 2.77 11.12 12.34; Si43 4.09 9.84 13.79; Si51 4.99 11.51 15.16; F78 2.91 9.13 14.63; F84 2.42 6.87 15.31"}, "run_times": ["r²SCAN+rVV10 relaxation in VASP, with the learned potential PET-MAD choosing the steps, 2 runs (80 atoms): 588 to 667 s each on 16 vCPUs (AMD EPYC).", "r²SCAN+rVV10 single point in VASP, after a rough start in RPBE, 12 runs (80 to 84 atoms): 288 to 1,144 s each on 32 vCPUs (AMD EPYC, Intel Xeon).", "search for the lowest product with the learned potential PET-MAD and D3(BJ), 3 runs (82 to 84 atoms): 184 to 332 s each on 16 vCPUs (AMD EPYC).", "r²SCAN+rVV10 relaxation of a molecule in VASP, with the learned potential PET-MAD choosing the steps, 2 runs (2 to 3 atoms): 123 to 270 s each on 8 vCPUs (AMD EPYC).", "r²SCAN+rVV10 single point of a molecule in VASP, after a rough start in RPBE, 2 runs (2 to 3 atoms): 95 to 114 s each on 8 vCPUs (AMD EPYC).", "r²SCAN+rVV10 relaxation in VASP, with the learned potential PET-MAD choosing the steps, 10 runs (81 to 84 atoms): 394 to 1,036 s each on 32 vCPUs (AMD EPYC, Intel Xeon).", "relaxations with the learned potential PET-MAD and D3(BJ) (84 atoms): 202 s on 8 vCPUs (AMD EPYC).", "search for the step's paths with the learned potential PET-MAD and D3(BJ), 2 runs (84 atoms): 1,779 to 3,112 s each on 16 vCPUs (AMD EPYC, Intel Xeon).", "starts for a second search with the learned potential PET-MAD and D3(BJ), 2 runs (84 atoms): 235 to 308 s each on 8 vCPUs (AMD EPYC).", "searches for saddles and their ends with a learned potential, and not DFT, 2 runs (84 atoms): 30 to 61 s each on one shared H100.", "single points on a second search's paths with the learned potential PET-MAD and D3(BJ), 2 runs (84 atoms): 31 to 33 s each on 4 vCPUs (AMD EPYC, Intel Xeon).", "r²SCAN+rVV10 search for saddles and their ends in VASP, with the learned potential PET-MAD choosing the steps, 2 runs (84 atoms): 51,313 to 86,665 s each on 32 vCPUs (AMD EPYC, Intel Xeon).", "first guesses at the step's saddles with the learned potential PET-MAD and D3(BJ) (84 atoms): 275 s on 16 vCPUs (AMD EPYC).", "relaxations with a learned potential, and not DFT (81 atoms): 4 s on one shared H100.", "checks of the proposed structures with the learned potential PET-MAD and D3(BJ) (84 atoms): 20 s on 8 vCPUs (Intel Xeon).", "rev-vdW-DF2 single point of a molecule in VASP, after a rough start in RPBE (3 atoms): 61 s on 8 vCPUs (AMD EPYC).", "RPBE single point of a molecule in VASP, after a rough start in RPBE (3 atoms): 30 s on 8 vCPUs (AMD EPYC).", "HSE06-D3(BJ) single point of a molecule in VASP, after a rough start in RPBE (3 atoms): 52 s on 8 vCPUs (AMD EPYC).", "rev-vdW-DF2 single point in VASP, after a rough start in RPBE, 2 runs (81 to 84 atoms): 320 to 410 s each on 16 vCPUs (AMD EPYC).", "RPBE single point in VASP, after a rough start in RPBE, 2 runs (81 to 84 atoms): 255 to 321 s each on 16 vCPUs (AMD EPYC, Intel Xeon).", "HSE06-D3(BJ) single point in VASP, after a rough start in RPBE, 2 runs (81 to 84 atoms): 1,378 to 1,974 s each on 32 vCPUs (AMD EPYC).", "r²SCAN+rVV10 force constants by finite differences in VASP, 2 runs (81 to 84 atoms): 4,897 to 5,989 s each on 32 vCPUs (Intel Xeon).", "r²SCAN+rVV10 force constants by finite differences in VASP (3 atoms): 501 s on 8 vCPUs (AMD EPYC)."]}